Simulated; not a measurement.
{"formula": "CsCaCl3", "space_group": "Pm-3m", "property": "the band gap in LAK, TASK, mTASK or HLE17, semilocal stand-ins for a hybrid", "method": {"name": "a meta-GGA made for gaps, starting from the crystal as relaxed in r²SCAN+rVV10", "program": "VASP 6.6.1", "settings": {"functional": "TASK"}, "run_in": "TASK", "in_general": "Each meta-GGA is self-consistent on the ground state's structure and magnetic order, without spin–orbit coupling. Against measured gaps, our mean signed errors for s–p semiconductors and for insulators over 4.5 eV were: TASK +0.1 and −0.5 eV, mTASK +0.4 and +0.5, LAK −0.2 and −2.4, HLE17 −0.3 and −1.7, and r²SCAN −0.6 and −2.5. All were low for oxides with empty d shells, and TASK averaged −0.7 in oxides and fluorides. VASP gives the levels, and our own scripts find the band edges. Any check in GPAW calls Libxc through a wrapper of our own for LAK and HLE17, and makes some of its PAW files afresh."}, "structure": {"cell": {"a": 5.367}, "sites": [["Cs", "1a", 0, 0, 0], ["Ca", "1b", 0.5, 0.5, 0.5], ["Cl", "3c", 0, 0.5, 0.5]], "relaxed_in": "r²SCAN+rVV10", "starting_structure": "the ideal cubic perovskite, at the Materials Project's calculated volume"}, "values": {"band_gap_in_TASK_in_eV": 7.45, "excess_of_the_least_direct_gap_over_the_band_gap_in_TASK_in_eV": 0.2}, "notes_on_the_results": {"notes": ["Band gap in TASK, by VASP, on the structure that r²SCAN+rVV10 gave: 7.45 eV, indirect, from R to Γ. The least direct gap is 7.65 eV, at Γ.", "Band gap in r²SCAN+rVV10 itself, by our DFT code in the ground state: 6.11 eV, indirect, from R to Γ."]}, "run_times": {"this_calculation": ["VASP, TASK ground state and band-edge search (5 atoms, 54 k-points): 74 s on 16 vCPUs (AMD EPYC)."]}}